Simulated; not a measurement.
{"formula": "TaNb2Te2Se4", "space_group": "P3m1", "property": "magnetic ground state among collinear orders", "method": {"name": "r²SCAN+rVV10", "program": "dft", "known_error": "On metals with no moment on V to Ni or in an f shell in our tests, it told rightly whether a magnet has a net moment or is an antiferromagnet in 4 of 7, gave moments to 7 of 18 that have no magnetic order, and made weak magnets' moments several times too large. Its competing phases and elements may have used any of our builds. Put on one zero, their energies agreed within 0.13 meV per atom in nine of ten, but about one magnetic run in fifty ended in another state."}, "notes": ["The moments are spins alone, and a site's is that within a sphere whose radius is about 0.4 of its atom's shortest bond.", "A label such as Nb1 counts that element's sites, in the structure's order.", "The values with spin–orbit coupling rest on a further run, with no atom moved and the spins started along c. All the others leave it out.", "r²SCAN+rVV10 can give a metal moments that are too large, or that the real one lacks, and can choose the wrong order."], "caution": "Some of these results are doubtful; see the notes after them.", "structure": {"cell": {"a": 3.537, "c": 20.641}, "sites": [["Ta", "1a", 0, 0, 0], ["Nb", "1a", 0, 0, 0.3591], ["Nb", "1b", "1/3", "2/3", 0.6707], ["Te", "1b", "1/3", "2/3", 0.091], ["Te", "1b", "1/3", "2/3", 0.9092], ["Se", "1a", 0, 0, 0.591], ["Se", "1a", 0, 0, 0.7507], ["Se", "1b", "1/3", "2/3", 0.2791], ["Se", "1b", "1/3", "2/3", 0.4388]], "relaxed_in": "r²SCAN+rVV10", "starting_structure": "a calculated one from the Alexandria database"}, "values": {"magnetic_order": "antiferromagnetic", "kind_of_order_is_decided_in_this_method": false, "net_moment_μB_per_formula_unit": 0.0, "site_moments_μB": {"Ta": [0.39, -0.39], "Nb1": [0.55, -0.55], "Nb2": [0.53, -0.53]}, "with_spin_orbit": {"sizes_of_spin_moments_μB": {"Ta": 0.03, "Nb": 0.52}}, "without_it_on_the_same_k_points": {"sizes_of_spin_moments_μB": {"Ta": 0.35, "Nb": 0.52}}, "list_of_orders": [{"order": "the ground state's order (spins opposed in none of the Nb1–Nb2 pairs at 6.75 Å, none of the Nb2–Ta pairs at 7.10 Å and all of the Nb1–Ta pairs at 7.43 Å)", "energy_meV_per_magnetic_atom": -1.3}, {"order": "parallel spins", "energy_meV_per_magnetic_atom": 0}, {"order": "spins opposed in none of the Nb1–Nb2 pairs at 6.75 Å, all of the Nb2–Ta pairs at 7.10 Å and none of the Nb1–Ta pairs at 7.43 Å", "energy_meV_per_magnetic_atom": 0.4}]}, "ground_state": {"method": "r²SCAN+rVV10", "program": "dft", "energy_above_hull_meV_per_atom": 61}, "notes_on_the_results": {"notes": ["By their coarse meshes of k-points, the list's energies can be several meV off.", "The magnetic order is undecided, since the lowest states are too close to rank with confidence. One of them has a net moment of 2.5 μB per formula unit, and the values are for another. Spins are parallel out to 7.10 Å, and opposed in all of the Nb1–Ta pairs at 7.41 Å and in none of the Nb1–Nb2 pairs at 7.62 Å. The spins form (001) layers 6.4 to 7.4 Å apart, three up and three down.", "This is the lowest state found from 18 collinear starts. The list's distances and energies, per Ta or Nb atom, are from rougher runs with fewer k-points, on the structure relaxed from parallel spins. With the two compared states relaxed and with the full k-points, this state lies 0.9 meV per Ta or Nb atom below parallel spins. The list leaves out further states, from +1.5 up.", "Spin–orbit coupling takes the ground state's density of states at the Fermi level from 0.43 to 0.55 per eV per atom."]}}